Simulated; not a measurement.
{"formula": "TmZn", "space_group": "Pm-3m", "property": "the elastic constants, and the bulk, shear and Young's moduli", "method": {"name": "small strains, starting from the crystal as relaxed in SCAN", "program": "VASP 6.6.1", "run_in": "SCAN", "as_run": ["VASP strained the relaxed crystal, in SCAN."], "in_general": "The cell is strained slightly along each independent direction, its atoms are relaxed, and the elastic constants are read from the stresses, in the ground state's own method and magnetic order. The moduli are Hill's means for a dense polycrystal at 0 K. They say how a perfect crystal gives at first, and nothing of when it yields or breaks. Our DFT code, VASP or ABINIT gives the forces and stresses, and our own scripts fit the constants to them. Outside our DFT code they also relax the atoms, and they correct VASP's stress for its cutoff.", "caveats": ["Our PAW files hold the 4f electrons of Tm in the core, as those of a trivalent ion, so its 4f moments and levels are left out unless a method treats that shell by name."]}, "notes": ["VASP strained the relaxed crystal, in SCAN."], "structure": {"cell": {"a": 3.472}, "sites": [["Tm", "1a", 0, 0, 0], ["Zn", "1b", 0.5, 0.5, 0.5]], "relaxed_in": "SCAN", "starting_structure": "a measured one from the Crystallography Open Database"}, "values": {"bulk_modulus_in_GPa": 73, "shear_modulus_in_GPa": 40, "Young's_modulus_in_GPa": 101}, "notes_on_the_results": {"notes": ["Elastic constants in GPa (atoms relaxed under strains of about 2%): C₁₁ = 107, C₁₂ = 55.6, C₄₄ = 53.5.", "A polycrystal, by Hill's mean: bulk modulus 72.7 GPa, shear modulus 39.8 GPa, Young's modulus 101 GPa, Poisson's ratio 0.27."]}, "run_times": {"this_calculation": ["The learned potential PET-OMat, finite-difference Hessian to precondition DFT's relaxation, 2 runs (2 atoms): 1 s each on 4 vCPUs (Intel Xeon).", "VASP, SCAN relaxation in a fixed cell for the elastic constants, 2 runs (2 atoms, 24×24×24 k-mesh, 1 step): 3.8 to 5.2 min each on 16 vCPUs (Intel Xeon).", "Together these used 2.4 vCPU-hours."]}}